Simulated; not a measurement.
{"formula": "Sc3Co8Sn", "space_group": "P3m1", "property": "orbital make-up of the electronic states", "method": {"name": "r²SCAN, with Löwdin's projections of the states", "program": "our DFT code", "known_error": "In our tests on 61 crystals, our DFT code and VASP agreed within 0.05 eV on a centre and 1 point on a share nine times in ten, but another choice of orbitals often changes a share by 10 to 60% of itself, and typically moves a centre by 0.1 eV, or by 0.3 for an early metal's d and 0.7 for a metal's p."}, "notes": ["Our DFT code projects the states on free atoms' orbitals, made orthogonal by Löwdin's method, and our own script averages over energy, so counts and shares are approximate.", "A shell's centre is the mean energy of the middle 80% of its filled states, over all its element's atoms, and its marks are the means around their 10% and 90% points. Its count includes its share of the bonds, so a formally empty shell has one too.", "Energies are from the Fermi level, and states are counted down to −12 eV, or −17 for Sc 3d, Sn 5s and Sn 5p. A shell may have gaps between its marks, so its centre is a mean and needn't be a level. Weight in a distant band can pull a mark far out, and the centre too.", "Densities of states are of both spins, and are converged to about 5%, except beside narrow peaks and in dips. Those at the Fermi level are averaged over about 0.1 eV, so beside a steep edge they take in its tail.", "The rest of the states lies in shells that aren't named, such as most elements' outer s, or in no orbital, as between the atoms. Most metals' empty p shells aren't projected on, so their neighbours' counts and shares take in part of that weight.", "The d shell of Sc is wide enough to take in part of the neighbours' states, so its weight in the filled states and at the Fermi level can be too high.", "These states are calculated without spin–orbit coupling, which would split Sn 5p.", "The remaining notes are on the crystal's structure and ground state.", "r²SCAN puts the magnetic metals Cr, Fe and Co too low in energy beside many of their compounds, so one that has been made can seem unstable, most of all where that element is among its competing phases.", "r²SCAN can give a metal moments that are too large, or that the real one lacks, and can choose the wrong order."], "caution": "The crystal's structure or ground state is in some doubt; see the notes after the results.", "values": {"filled_shells": {"Sc 3d": {"electrons_per_atom": 2.0, "centre_eV": -2.32, "lower_mark_eV": -4.8, "upper_mark_eV": -0.5}, "Co 3d": {"electrons_per_atom": 7.8, "centre_eV": -2.68, "lower_mark_eV": -4.4, "upper_mark_eV": -1.0}, "Sn 5s": {"electrons_per_atom": 1.4, "centre_eV": -8.6, "lower_mark_eV": -9.9, "upper_mark_eV": -3.7}, "Sn 5p": {"electrons_per_atom": 3.3, "centre_eV": -3.96, "lower_mark_eV": -6.4, "upper_mark_eV": -0.9}}, "states_at_the_fermi_level_per_eV_per_atom": 0.74, "mean_states_per_eV_per_atom_in_ranges_from_the_fermi_level": {"−1.5 to 0 eV": 0.84, "−0.3 to 0 eV": 0.79, "0 to 0.3 eV": 0.96, "0 to 1.5 eV": 1.02}, "shares_at_the_fermi_level_percent": {"Co 3d": 78, "Sc 3d": 11, "Sn 5p": 2, "the rest": 9}, "states_at_the_fermi_level_per_eV_per_atom_of_its_element": {"Sc 3d": 0.31, "Co 3d": 0.86, "Sn 5s": 0.031, "Sn 5p": 0.18}}, "structure": {"cell": {"a": 4.851, "c": 8.113}, "sites": [["Sc", "1a", 0, 0, 0], ["Sc", "1a", 0, 0, 0.3778], ["Sc", "1b", "1/3", "2/3", 0.5127], ["Co", "1c", "2/3", "1/3", 0.435], ["Co", "1c", "2/3", "1/3", 0.9442], ["Co", "3d", 0.4983, 0.5017, 0.1924], ["Co", "3d", 0.8346, 0.1654, 0.6883], ["Sn", "1b", "1/3", "2/3", 0.8811]], "relaxed_in": "r²SCAN", "starting_structure": "a calculated one from the Alexandria database"}, "ground_state": {"method": "r²SCAN", "program": "our DFT code", "energy_above_hull_meV_per_atom": 27, "magnetic_order": "ferromagnetic"}, "notes_on_the_results": {"notes": ["Within 1.5 eV of the Fermi level the density of states, per eV and atom and averaged over about 0.1 eV, is highest (1.39) at the lower end of that range. Within 1.5 eV of the Fermi level it is lowest (0.61) at −0.55 eV.", "The remaining notes are on the crystal's structure and ground state.", "In its magnetic order, a distortion strains the crystal by up to 0.5% and shifts atoms by up to 0.04 Å, which is averaged out in the structure that is given."]}, "run_times": {"this_property": ["Our DFT code, r²SCAN single point with density of states (12 atoms, 405 k-points, 2,048-point k-mesh for the density of states, spin-polarised): 5.6 min on 16 vCPUs (AMD EPYC)."]}}